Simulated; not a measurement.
{"material": "amorphous SiO₂/largely crystalline HfO₂ with an oxide layer of 75% Ta and 25% Ca", "family": "dipole layers between amorphous silica and largely crystalline hafnia", "design": {"dopant": "Ca", "codopant": "Ta", "share": 75}, "added_cations_1e14_per_cm2": {"Ca": 1.81, "Ta": 5.44}, "method": "Learned potentials made this structure. NEP89 quenched the two films, and PET-MAD relaxed them, and then, with every mass set to 25 u, melted the middle of the stack at 5000 K, held it at 3200 K for 4.5 ps, cooled it to 1400 K in 9 ps and then to 100 K, and relaxed it. r²SCAN at 500 eV (PAW, Γ point, dipole correction) then relaxed it for up to 12 steps, towards 0.12 eV/Å. Atoms tagged 0 stayed where the potentials put them, and those tagged 2 moved as one body. The undoped stacks' and crystalline oxides' values were calculated beforehand in the DFT code, with the same PAW files. A threshold shift is the vacuum step of a blank, which is the same stack with a layer of HfO₂, less this stack's.", "check_against_measurements": "This method missed its check: for six elements, differences between mean shifts were 0.32 V off, where 0.25 was allowed and predicting no change gives 0.44. That supports a large change's direction, and not its size. The other quantities are unchecked. No measured shift was compared for Ca.", "limits": "There is no silicon channel, gate metal or fixed charge, and the layer was put at the interface by hand. The potentials have no explicit long-range electrostatics. PET-MAD's energies favour large dipoles more than r²SCAN's do, so it probably exaggerates differences between layers. The slab's free faces can set its gap. The melt's height is fixed by an assumed volume for each oxide, which the added thickness mostly repeats.", "note": "This is one small glass. Its step scatters from glass to glass by 0.6 to 1.2 V, depending on the layer, so only the mean of many is a prediction. A state's shares are as the DFT code divides it among the atoms, and another division would give other shares.", "zero_of_the_shifts": "The blank only adds HfO₂ to HfO₂, which should shift nothing, yet its vacuum step lies 0.26 ± 0.05 V from that of the stack with no layer, for an unknown cause. So the zero of these shifts is unsure by about that much, and those from the blank were mostly more negative than the measured ones.", "threshold_shift_of_all_cells_V": {"mean": -0.268, "standard_error": 0.07, "cells": 128, "mean_from_the_stack_with_no_layer": -0.003}, "r2SCAN": {"vacuum_step_hafnia_less_silica_eV": -0.756, "slab_gap_eV": 3.873, "highest_filled_state_shares": {"O": 0.95, "Si": 0.0, "Hf": 0.04, "Ta": 0.01, "Ca": 0.0}, "lowest_empty_state_shares": {"O": 0.36, "Si": 0.0, "Hf": 0.11, "Ta": 0.52, "Ca": 0.0}, "threshold_shift_V": -0.921, "largest_force_left_eV_per_angstrom": 0.111, "dopants": {"Ca": {"effective_coordination_number": 4.17, "oxygen_bond_angstrom": 2.352, "share_of_its_oxygens_on_Si": 0.14, "share_of_its_oxygens_on_Hf": 0.57}, "Ta": {"effective_coordination_number": 4.98, "oxygen_bond_angstrom": 1.941, "share_of_its_oxygens_on_Si": 0.11, "share_of_its_oxygens_on_Hf": 0.74}}, "Si_O_Si_bridges": 46, "oxygens_on_one_Si": 4, "O_O_bonds": 0}, "structure_from_the_learned_potentials": {"cell_angstrom": [10.5, 10.5, 29.0], "elements": "O O O O Si O O Si Si Si O O Si O O O O Si Si O O O O O Si Si O Si O O O O O Si Si Si O Si Si Si Si O O O O O O Si O O O O O O O O O O Si Si Si O O Si O O Si O O O Si O O O Hf O O Hf O O O Hf O O Hf O Hf Hf O O O O Hf Hf Hf O O O Hf Hf O O O O O O O Hf Hf Hf Hf O O Hf Hf O O O O Hf O O Hf Hf O Hf O Hf O O O Hf O O O O O O Hf O O O O O O O Ta Ca O O Ta Ta Ta O O O O O O O O Ca O Ta O O Ta O O", "tags": "0100101111100111011011101001101010000000011100100110101000010000011011102121121212222122211211122112222222111111122211111211211212121212222212111111111111111111111111111", "positions_angstrom": [[6.782, 2.084, 7.26], [9.209, 8.505, 10.347], [2.41, 1.189, 8.058], [6.141, 0.869, 5.021], [1.432, 5.516, 11.355], [6.708, 7.78, 6.289], [5.221, 7.539, 11.978], [10.353, 0.938, 11.273], [0.077, 4.942, 9.518], [6.284, 8.693, 11.476], [5.12, 2.21, 11.802], [4.824, 8.987, 5.142], [7.979, 6.825, 6.707], [6.903, 3.913, 10.967], [4.626, 6.172, 9.713], [0.324, 6.319, 10.421], [10.348, 5.186, 7.942], [2.406, 0.369, 9.479], [8.06, 7.683, 9.562], [9.706, 1.882, 7.663], [1.289, 0.796, 10.543], [7.627, 8.532, 12.43], [7.764, 6.272, 10.283], [5.014, 4.557, 7.458], [5.18, 0.882, 10.878], [10.426, 5.354, 6.327], [1.465, 5.712, 5.875], [8.167, 4.922, 11.109], [2.181, 9.321, 9.057], [2.702, 5.34, 8.153], [1.435, 4.263, 10.244], [10.083, 3.88, 5.77], [9.299, 4.203, 10.181], [9.359, 0.531, 8.497], [7.016, 2.098, 5.648], [4.957, 0.007, 5.749], [5.346, 5.989, 5.199], [6.513, 0.741, 8.117], [1.21, 9.049, 7.781], [5.143, 7.518, 5.809], [9.977, 2.309, 6.116], [6.668, 8.51, 9.91], [10.414, 2.196, 12.242], [10.047, 7.627, 12.785], [9.336, 6.486, 5.832], [7.905, 10.429, 8.136], [3.769, 0.482, 10.278], [2.366, 6.455, 7.026], [0.948, 1.643, 5.782], [5.688, 10.147, 11.787], [6.157, 1.144, 9.628], [7.331, 5.355, 6.896], [9.906, 10.16, 12.198], [8.602, 1.874, 5.308], [4.384, 3.66, 9.801], [1.222, 7.476, 7.571], [6.362, 3.542, 5.247], [3.753, 7.246, 6.672], [2.174, 0.802, 6.462], [4.352, 6.31, 11.318], [5.979, 4.816, 6.177], [10.334, 9.829, 8.056], [5.356, 10.391, 7.346], [4.13, 4.898, 8.774], [1.809, 9.721, 6.433], [2.759, 6.423, 11.562], [5.326, 3.678, 11.159], [3.577, 0.885, 5.641], [9.303, 0.979, 10.042], [4.822, 4.937, 12.07], [9.24, 8.719, 11.95], [8.545, 7.534, 8.027], [7.563, 5.581, 22.153], [9.53, 9.458, 20.303], [2.311, 6.7, 22.45], [4.711, 6.835, 15.423], [0.882, 4.992, 12.794], [9.313, 1.448, 22.451], [8.786, 6.783, 20.226], [7.561, 8.107, 21.961], [4.902, 1.728, 15.469], [4.061, 4.116, 23.55], [4.053, 2.86, 21.966], [5.812, 8.072, 23.912], [2.311, 1.451, 22.451], [8.501, 4.045, 18.689], [5.814, 6.698, 22.444], [4.061, 9.365, 23.547], [2.314, 5.266, 23.979], [9.347, 9.584, 16.654], [7.897, 3.848, 15.972], [0.558, 8.106, 21.963], [7.675, 8.957, 20.001], [3.384, 2.808, 16.235], [4.262, 3.525, 19.951], [5.815, 5.264, 23.973], [0.56, 2.857, 21.968], [5.592, 1.62, 20.346], [7.478, 2.292, 19.673], [5.813, 1.449, 22.449], [9.312, 2.821, 23.921], [2.309, 8.073, 23.919], [5.812, 0.013, 23.976], [2.313, 0.015, 23.977], [4.061, 0.334, 22.157], [7.561, 2.857, 21.965], [2.923, 9.508, 19.585], [7.32, 5.694, 19.43], [10.326, 7.764, 16.508], [0.864, 8.954, 19.888], [4.354, 0.401, 19.189], [5.248, 10.249, 17.529], [6.473, 2.472, 17.935], [0.562, 9.362, 23.548], [7.562, 9.361, 23.546], [9.313, 0.011, 23.978], [5.498, 9.38, 20.001], [10.409, 5.64, 17.373], [5.905, 6.852, 20.353], [0.704, 2.255, 19.64], [9.355, 1.859, 20.337], [7.563, 0.332, 22.159], [0.61, 2.889, 13.953], [4.154, 7.788, 19.797], [9.311, 8.07, 23.916], [1.854, 5.8, 18.556], [6.313, 5.94, 17.71], [7.564, 4.115, 23.546], [6.204, 4.072, 20.042], [9.311, 5.264, 23.975], [2.763, 4.878, 16.925], [0.563, 4.113, 23.552], [3.885, 5.33, 19.178], [5.811, 2.824, 23.917], [2.433, 3.003, 14.519], [0.563, 0.33, 22.158], [0.564, 5.579, 22.159], [2.311, 2.824, 23.923], [9.314, 6.698, 22.446], [4.053, 8.109, 21.963], [6.458, 8.943, 15.615], [4.061, 5.583, 22.158], [0.01, 2.561, 17.564], [0.858, 6.858, 15.025], [2.24, 7.036, 20.301], [0.709, 7.708, 18.362], [6.495, 2.516, 16.149], [3.974, 9.022, 16.098], [1.33, 9.201, 16.167], [0.104, 1.383, 15.149], [4.595, 5.81, 16.942], [0.63, 0.373, 16.686], [7.256, 9.837, 17.019], [7.568, 0.309, 18.901], [2.389, 1.052, 16.654], [3.905, 2.429, 18.354], [5.088, 4.097, 16.144], [8.826, 6.831, 15.241], [1.362, 4.142, 19.446], [8.55, 5.309, 12.643], [2.473, 1.64, 20.358], [6.729, 7.124, 14.394], [3.657, 7.423, 17.817], [9.505, 4.043, 16.996], [10.178, 4.314, 15.027], [0.675, 0.297, 18.674], [10.046, 6.089, 13.946], [7.583, 8.267, 18.152], [7.582, 0.993, 16.002]]}, "structure_after_r2SCAN": {"cell_angstrom": [10.5, 10.5, 29.0], "elements": "O O O O Si O O Si Si Si O O Si O O O O Si Si O O O O O Si Si O Si O O O O O Si Si Si O Si Si Si Si O O O O O O Si O O O O O O O O O O Si Si Si O O Si O O Si O O O Si O O O Hf O O Hf O O O Hf O O Hf O Hf Hf O O O O Hf Hf Hf O O O Hf Hf O O O O O O O Hf Hf Hf Hf O O Hf Hf O O O O Hf O O Hf Hf O Hf O Hf O O O Hf O O O O O O Hf O O O O O O O Ta Ca O O Ta Ta Ta O O O O O O O O Ca O Ta O O Ta O O", "tags": "0100101111100111011011101001101010000000011100100110101000010000011011102121121212222122211211122112222222111111122211111211211212121212222212111111111111111111111111111", "positions_angstrom": [[6.782, 2.084, 7.26], [9.19, 8.537, 10.319], [2.41, 1.189, 8.058], [6.141, 0.869, 5.021], [1.418, 5.552, 11.323], [6.708, 7.78, 6.289], [5.226, 7.536, 11.943], [10.302, 0.95, 11.24], [0.07, 4.95, 9.514], [6.274, 8.708, 11.447], [5.116, 2.217, 11.8], [4.824, 8.987, 5.142], [7.979, 6.825, 6.707], [6.869, 3.91, 10.888], [4.634, 6.173, 9.698], [0.326, 6.349, 10.371], [10.348, 5.186, 7.942], [2.386, 0.372, 9.481], [8.043, 7.703, 9.55], [9.706, 1.882, 7.663], [1.233, 0.779, 10.508], [7.612, 8.553, 12.389], [7.732, 6.286, 10.242], [5.014, 4.557, 7.458], [5.154, 0.888, 10.878], [10.426, 5.354, 6.327], [1.465, 5.712, 5.875], [8.126, 4.923, 11.047], [2.19, 9.322, 9.048], [2.702, 5.34, 8.153], [1.426, 4.279, 10.236], [10.083, 3.88, 5.77], [9.276, 4.22, 10.139], [9.359, 0.531, 8.497], [7.016, 2.098, 5.648], [4.957, 0.007, 5.749], [5.346, 5.989, 5.199], [6.513, 0.741, 8.117], [1.21, 9.049, 7.781], [5.143, 7.518, 5.809], [9.977, 2.309, 6.116], [6.648, 8.532, 9.878], [10.312, 2.269, 12.106], [10.042, 7.636, 12.7], [9.336, 6.486, 5.832], [7.905, 10.429, 8.136], [3.726, 0.509, 10.309], [2.366, 6.455, 7.026], [0.948, 1.643, 5.782], [5.652, 10.143, 11.773], [6.122, 1.142, 9.618], [7.331, 5.355, 6.896], [9.87, 10.194, 12.191], [8.602, 1.874, 5.308], [4.344, 3.658, 9.797], [1.222, 7.476, 7.571], [6.362, 3.542, 5.247], [3.753, 7.246, 6.672], [2.174, 0.802, 6.462], [4.35, 6.308, 11.3], [5.979, 4.816, 6.177], [10.334, 9.829, 8.056], [5.356, 10.391, 7.346], [4.13, 4.898, 8.774], [1.809, 9.721, 6.433], [2.76, 6.438, 11.537], [5.306, 3.675, 11.138], [3.577, 0.885, 5.641], [9.245, 0.978, 10.026], [4.818, 4.938, 12.054], [9.219, 8.748, 11.924], [8.545, 7.534, 8.027], [7.319, 5.589, 21.92], [9.286, 9.487, 20.087], [2.067, 6.708, 22.216], [4.444, 6.854, 15.193], [0.822, 5.043, 12.739], [9.069, 1.456, 22.218], [8.517, 6.805, 19.981], [7.317, 8.115, 21.728], [4.708, 1.733, 15.271], [3.817, 4.124, 23.316], [3.809, 2.868, 21.733], [5.567, 8.081, 23.679], [2.067, 1.459, 22.218], [8.261, 4.064, 18.506], [5.569, 6.707, 22.211], [3.816, 9.373, 23.314], [2.07, 5.274, 23.746], [9.127, 9.662, 16.48], [7.701, 3.918, 15.75], [0.314, 8.114, 21.73], [7.446, 8.96, 19.776], [3.214, 2.804, 16.038], [4.016, 3.546, 19.727], [5.57, 5.272, 23.74], [0.315, 2.865, 21.735], [5.344, 1.643, 20.118], [7.23, 2.311, 19.446], [5.568, 1.457, 22.216], [9.068, 2.829, 23.688], [2.065, 8.081, 23.686], [5.567, 0.021, 23.743], [2.068, 0.023, 23.744], [3.817, 0.342, 21.924], [7.317, 2.865, 21.732], [2.682, 9.52, 19.381], [7.061, 5.71, 19.176], [10.094, 7.849, 16.378], [0.631, 8.992, 19.7], [4.108, 0.415, 18.986], [5.018, 10.272, 17.323], [6.277, 2.506, 17.684], [0.317, 9.37, 23.315], [7.318, 9.369, 23.313], [9.068, 0.02, 23.744], [5.255, 9.388, 19.768], [10.148, 5.672, 17.231], [5.668, 6.866, 20.119], [0.458, 2.272, 19.44], [9.105, 1.88, 20.114], [7.318, 0.34, 21.926], [0.474, 2.942, 13.822], [3.915, 7.8, 19.57], [9.067, 8.078, 23.682], [1.609, 5.811, 18.344], [6.065, 5.983, 17.448], [7.319, 4.123, 23.313], [5.952, 4.091, 19.803], [9.067, 5.272, 23.742], [2.532, 4.866, 16.709], [0.318, 4.121, 23.319], [3.652, 5.35, 18.932], [5.566, 2.832, 23.684], [2.307, 2.966, 14.296], [0.318, 0.338, 21.925], [0.32, 5.587, 21.926], [2.066, 2.832, 23.69], [9.07, 6.706, 22.213], [3.809, 8.117, 21.73], [6.224, 8.975, 15.405], [3.817, 5.591, 21.925], [-0.235, 2.563, 17.375], [0.724, 6.869, 14.994], [2.008, 7.03, 20.079], [0.476, 7.742, 18.193], [6.308, 2.556, 15.9], [3.717, 9.066, 15.886], [1.09, 9.255, 15.978], [-0.096, 1.436, 14.96], [4.331, 5.824, 16.706], [0.4, 0.43, 16.502], [7.003, 9.883, 16.81], [7.313, 0.327, 18.686], [2.177, 1.073, 16.474], [3.716, 2.452, 18.128], [4.888, 4.125, 15.902], [8.673, 6.878, 15.092], [1.136, 4.154, 19.23], [8.476, 5.298, 12.581], [2.252, 1.663, 20.121], [6.545, 7.078, 14.35], [3.42, 7.446, 17.59], [9.277, 4.071, 16.83], [10.052, 4.348, 14.926], [0.446, 0.328, 18.492], [9.952, 6.109, 13.879], [7.375, 8.298, 17.911], [7.374, 1.018, 15.772]]}, "run_times": ["melt and quench of 2 cells with the learned potential PET-MAD, 64 runs (169 atoms): 2,121 to 4,996 s each on 4 vCPUs (AMD EPYC, Intel Xeon).", "r²SCAN relaxation, 128 runs (169 atoms): 104 to 1,045 s each on 16 vCPUs (AMD EPYC, Intel Xeon).", "HSE06 single point, 4 runs (169 atoms): 406 to 755 s each on 16 vCPUs (AMD EPYC)."]}